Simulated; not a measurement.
{"formula": "SrNbO3", "space_group": "R-3c", "property": "relaxed structure and formation energy", "method": {"name": "r²SCAN", "program": "dft", "known_error": "On oxides and halides in our tests, it missed measured formation enthalpies by 0.07 eV per atom and volumes by 1% on average. Its competing phases and elements may have used any of our builds. Put on one zero, their energies agreed within 0.13 meV per atom in nine of ten, but about one magnetic run in fifty ended in another state."}, "notes": ["A learned potential took the relaxation's first steps, and DFT finished it. No distortion of lower symmetry was looked for, except any that an order of spins or orbitals brings, so the crystal may be unstable against one.", "The hull is built from a list of measured and predicted phases of these elements, in the same method. Most of those were relaxed by a learned potential and then loosely by DFT, which in a few left the potential's cell as it was.", "In our tests the cohesive energies of 22 transition metals missed by 0.4 eV per atom on average, and a compound carries its elements' errors in proportion.", "The states at the Fermi level are averaged over about 0.1 eV.", "The formation energy is relative to fcc Sr (ferromagnetic in r²SCAN, unlike the real metal; the moments lower that metal by about 8 meV per Sr atom), bcc Nb and O₂ molecules."], "values": {"formation_energy_eV_per_atom": -3.093, "energy_above_hull_meV_per_atom": 2, "cohesive_energy_eV_per_atom": 6.44, "band_gap_eV": 0.0, "states_at_fermi_level_per_eV_per_atom": 0.25, "unenhanced_sommerfeld_coefficient_mJ_per_K2_per_mol_of_atoms": 0.59, "density_g_per_cm3": 5.79, "volume_Å3_per_atom": 13.1, "magnetic_order": "none", "dimensions_of_bonding": 3, "is_polar": false, "nearest_neighbours_Å": {"Nb–O": 2.02, "Sr–O": 2.66}, "neighbours": {"Sr": "12 O (3 at 2.66, 6 at 2.85 and 3 at 3.05 Å) [SrO₁₂ cuboctahedron]", "Nb": "6 O at 2.02 Å [NbO₆ octahedron]", "O": "2 Nb at 2.02 Å (169° apart) and 4 Sr (1 at 2.66, 2 at 2.85 and 1 at 3.05 Å)"}, "shortest_distances_of_other_pairs_Å": {"Sr–Nb": 3.48}, "lowest_mixture_of_other_formulas": [{"formula": "Sr7Nb6O21", "space_group": "R-3", "share_of_atoms": 0.486, "formation_energy_eV_per_atom": -3.182, "structure_is_from": "the Materials Project"}, {"formula": "SrNb2O4", "space_group": "Pbcm", "share_of_atoms": 0.3, "formation_energy_eV_per_atom": -2.891, "structure_is_from": "the Materials Project"}, {"formula": "Sr4Nb2O9", "space_group": "P6_3/m", "share_of_atoms": 0.214, "formation_energy_eV_per_atom": -3.182, "structure_is_from": "the Materials Project"}], "energy_above_that_mixture_meV_per_atom": 2}, "measured": ["Measured on SrNbO3 (Pnma): volume 13.07 Å³/atom (diffraction)."], "structure": {"cell": {"a": 5.71, "c": 13.917}, "sites": [["Sr", "6a", 0, 0, 0.25], ["Nb", "6b", 0, 0, 0], ["O", "18e", 0.4659, 0, 0.25]], "relaxed_in": "r²SCAN", "before_relaxation": {"source": "a calculated one from the Open Quantum Materials Database", "space_group": "R-3c", "cell": {"a": 5.737, "c": 14.025}, "sites": [["Sr", "6a", 0, 0, 0.25], ["Nb", "6b", 0, 0, 0], ["O", "18e", 0.467, 0, 0.25]]}}, "notes_on_the_results": {"notes": ["Through its 12 O, Sr shares faces with 6 Sr and 8 Nb, and corners with 12 Sr. Through its 6 O, Nb shares faces with 8 Sr, and corners with 6 Nb (Nb–O–Nb 169°).", "Another structure of this formula, a measured one (COD 1521114) in space group Pnma, lies 2 meV per atom below the crystal, which counts as a tie, and has nearly the same volume.", "No lower state came from starting with parallel or opposed spins.", "Its electrons could fill whole bands, but these overlap the next by at least 1.94 eV."]}, "run_times": {"relaxation_and_ground_state": ["The learned potential PET-MAD, first guess at the structure, which DFT may not use (10 atoms): 15 s on 4 vCPUs (AMD EPYC).", "r²SCAN single point, 10 runs: from 5 s (10 atoms, 5×5×5 k-mesh, light settings) to 19 s (20 atoms, 98 k-points, spin-polarised, light settings) on 4 vCPUs (AMD EPYC), summing to 1.7 min.", "r²SCAN single point, 2 runs (20 atoms, 108 k-points, spin-polarised, light settings): 9 to 10 s each on 16 vCPUs (AMD EPYC).", "r²SCAN relaxation (10 atoms, 7×7×7 k-mesh, 5 steps): 6 s on 16 vCPUs (AMD EPYC).", "r²SCAN single point with band energies (10 atoms, 7×7×7 k-mesh, bands at 189 k-points): 8 s on 16 vCPUs (AMD EPYC).", "Together these used 17 vCPU-minutes."]}}